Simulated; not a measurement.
{"formula": "TaV3Ga2", "space_group": "C2/m", "property": "relaxed structure and formation energy", "method": {"name": "r²SCAN", "program": "dft", "known_error": "On alloys and other crystals with few anions or none in our tests, it missed measured formation enthalpies by 0.05 eV per atom and volumes by 1.5% on average. Its competing phases and elements may have used any of our builds. Put on one zero, their energies agreed within 0.13 meV per atom in nine of ten, but about one magnetic run in fifty ended in another state."}, "notes": ["A learned potential took the relaxation's first steps, and DFT finished it. No distortion of lower symmetry was looked for, except any that an order of spins or orbitals brings, so the crystal may be unstable against one.", "The values with spin–orbit coupling rest on a further run, with no atom moved. All the others leave it out.", "The hull is built from a list of measured and predicted phases of these elements, in the same method. Most of those were relaxed by a learned potential and then loosely by DFT, which in a few left the potential's cell as it was.", "In our tests the cohesive energies of 22 transition metals missed by 0.4 eV per atom on average, and a compound carries its elements' errors in proportion.", "The states at the Fermi level are averaged over about 0.1 eV.", "A label such as V1 counts that element's sites, in the structure's order.", "The formation energy is relative to bcc Ta, bcc V and α-Ga.", "Our list of phases has no other structure of this formula, so none was compared."], "values": {"formation_energy_eV_per_atom": -0.177, "energy_above_hull_meV_per_atom": 129, "cohesive_energy_eV_per_atom": 4.79, "band_gap_eV": 0.0, "states_at_fermi_level_per_eV_per_atom": 0.51, "unenhanced_sommerfeld_coefficient_mJ_per_K2_per_mol_of_atoms": 1.19, "density_g_per_cm3": 9.0, "volume_Å3_per_atom": 14.56, "magnetic_order": "none", "formation_energy_with_spin_orbit_eV_per_atom": -0.177, "band_gap_with_spin_orbit_eV": 0.0, "states_at_fermi_level_with_spin_orbit_per_eV_per_atom": 0.5, "dimensions_of_bonding": 3, "is_polar": false, "nearest_neighbours_Å": {"V–V": 2.52, "V–Ga": 2.56, "Ta–V": 2.63}, "neighbours": {"Ta": "6 V (2 at 2.63 to 2.66 and 4 at 3.06 to 3.26 Å), 7 Ga (5 at 2.69 to 2.77 and 2 at 3.17 Å) and 1 Ta at 2.72 Å", "V1": "8 V at 2.57 to 3.15 Å, 5 Ga at 2.57 to 2.99 Å and 1 Ta at 2.63 Å", "V2": "7 V at 2.52 to 3.28 Å, 5 Ga (1 at 2.60, 2 at 2.61 and 2 at 2.81 Å) and 2 Ta at 2.66 and 3.26 Å", "V3": "7 V at 2.52 to 3.15 Å, 4 Ga (2 at 2.56, 1 at 2.60 and 1 at 3.07 Å) and 3 Ta (2 at 3.06 and 1 at 3.14 Å)", "Ga1": "7 V at 2.56 to 3.07 Å, 1 Ga at 2.62 Å and 3 Ta (1 at 2.69 and 2 at 2.75 Å)", "Ga2": "7 V at 2.60 to 2.99 Å, 2 Ga at 2.62 and 3.16 Å and 4 Ta (2 at 2.77 and 2 at 3.17 Å)"}, "lowest_mixture_of_other_formulas": [{"formula": "V3Ga", "space_group": "Fm-3m", "share_of_atoms": 0.556, "formation_energy_eV_per_atom": -0.278, "structure_is_from": "our own calculations"}, {"formula": "Ta3Ga2", "space_group": "P4/mbm", "share_of_atoms": 0.278, "formation_energy_eV_per_atom": -0.364, "structure_is_from": "the Materials Project"}, {"formula": "VGa", "space_group": "P4/mmm", "share_of_atoms": 0.167, "formation_energy_eV_per_atom": -0.301, "structure_is_by_analogy": true}], "energy_above_that_mixture_meV_per_atom": 129}, "structure": {"cell": {"a": 12.621, "b": 4.252, "c": 8.797, "beta": 132.26}, "sites": [["Ta", "4i", 0.0884, 0, 0.4624], ["V", "4i", 0.0788, 0, 0.9395], ["V", "4i", 0.2607, 0, 0.8689], ["V", "4i", 0.4246, 0, 0.7992], ["Ga", "4i", 0.2277, 0, 0.3293], ["Ga", "4i", 0.3986, 0, 0.2587]], "relaxed_in": "r²SCAN", "before_relaxation": {"source": "a calculated one from the Alexandria database", "space_group": "C2/m", "cell": {"a": 12.749, "b": 4.276, "c": 8.847, "beta": 132.44}, "sites": [["Ta", "4i", 0.0876, 0, 0.4618], ["V", "4i", 0.0793, 0, 0.9399], ["V", "4i", 0.2605, 0, 0.8688], ["V", "4i", 0.4251, 0, 0.7999], ["Ga", "4i", 0.2286, 0, 0.3323], ["Ga", "4i", 0.3992, 0, 0.2596]]}}, "notes_on_the_results": {"notes": ["No lower state came from starting with parallel or opposed spins. The first, coarse run had moments, which died in the relaxation."]}, "run_times": {"relaxation_and_ground_state": ["The learned potential PET-OMat, first guess at the structure, which DFT may not use (12 atoms): 7 s on 4 vCPUs (Intel Xeon).", "r²SCAN single point, 2 runs (12 atoms): 28 s (192 k-points, light settings) and 37 s (72 k-points, spin-polarised) on 4 vCPUs (Intel Xeon).", "r²SCAN single point, 15 runs: from 8 s to 48 s (both of those: 12 atoms, 192 k-points, spin-polarised, light settings) on 16 vCPUs, summing to 5.4 min.", "r²SCAN relaxation, 2 runs (12 atoms, 225 k-points, spin-polarised, 7 steps): 39 to 63 s each on 16 vCPUs (AMD EPYC).", "r²SCAN single point with band energies (12 atoms, 300 k-points, bands at 368 k-points): 24 s on 16 vCPUs (Intel Xeon).", "r²SCAN single point with density of states (12 atoms, 135 k-points, 1,080-point k-mesh for the density of states): 9 s on 16 vCPUs (AMD EPYC).", "r²SCAN+SOC single point with density of states (12 atoms, 135 k-points, 1,080-point k-mesh for the density of states): 31 s on 16 vCPUs (AMD EPYC).", "Together these used 2.2 vCPU-hours."]}}